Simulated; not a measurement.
{"formula": "CsAgBiBr6", "space_group": "C2", "property": "relaxed structure and formation energy", "method": {"name": "r²SCAN+rVV10", "program": "dft"}, "notes": ["A learned potential took the relaxation's first steps, and DFT finished it. No distortion of lower symmetry was looked for, except any that an order of spins or orbitals brings, so the crystal may be unstable against one.", "The values with spin–orbit coupling rest on a further run, with no atom moved and the spins started along c. All the others leave it out. In our tests on four compounds of Pb, formation energies lay 0.12 eV per atom below measured enthalpies on average without the coupling, and 0.03 below with it.", "The hull is built from a list of measured and predicted phases of these elements, in the same method. Most of those were relaxed by a learned potential and then loosely by DFT, which in a few left the potential's cell as it was.", "In our tests the cohesive energies of 22 transition metals missed by 0.4 eV per atom on average, and a compound carries its elements' errors in proportion.", "Without spin–orbit coupling, which lowers free atoms of Tl, Pb, Bi and Po, the cohesive energy is too high.", "A label such as Br1 counts that element's sites, in the structure's order.", "The formation energy is relative to bcc Cs, fcc Ag, rhombohedral Bi and solid Br₂.", "Our list of phases has no other structure of this formula, so none was compared.", "Its gap is called direct or indirect in the zone of the magnetic cell, which is twice as large as the crystal's primitive cell and folds its bands.", "Without a U, the gap in r²SCAN+rVV10 of a compound with moments on an open d shell can be several times too narrow.", "r²SCAN+rVV10 can choose the wrong magnetic order, or give one to a crystal that really has none."], "structure": {"cell": {"a": 7.554, "b": 12.047, "c": 7.843, "beta": 94.76}, "sites": [["Cs", "2a", 0, 0, 0], ["Ag", "2b", 0, 0.3124, 0.5], ["Bi", "2b", 0, 0.657, 0.5], ["Br", "4c", 0.1185, 0.465, 0.7141], ["Br", "4c", 0.1866, 0.793, 0.7373], ["Br", "4c", 0.1828, 0.1625, 0.682]], "relaxed_in": "r²SCAN+rVV10", "before_relaxation": {"source": "a calculated one from the Alexandria database", "space_group": "C2", "cell": {"a": 7.757, "b": 12.478, "c": 8.019, "beta": 94.54}, "sites": [["Cs", "2a", 0, 0, 0], ["Ag", "2b", 0, 0.3195, 0.5], ["Bi", "2b", 0, 0.6606, 0.5], ["Br", "4c", 0.1076, 0.4709, 0.7134], ["Br", "4c", 0.1773, 0.7939, 0.7335], ["Br", "4c", 0.1844, 0.1729, 0.6774]]}}, "values": {"formation_energy_eV_per_atom": -0.893, "energy_above_hull_meV_per_atom": 82, "cohesive_energy_eV_per_atom": 2.6, "band_gap_eV": 0.49, "gap_is_direct": false, "least_direct_gap_eV": 0.57, "density_g_per_cm3": 4.34, "volume_Å3_per_atom": 39.52, "magnetic_order": "antiferromagnetic", "kind_of_order_is_decided_in_this_method": true, "net_moment_μB_per_formula_unit": 0.0, "formation_energy_with_spin_orbit_eV_per_atom": -0.851, "band_gap_with_spin_orbit_eV": 0.44, "dimensions_of_bonding": 3, "is_polar": true, "nearest_neighbours_Å": {"Ag–Br": 2.6, "Bi–Br": 2.77, "Cs–Br": 3.53}, "neighbours": {"Cs": "6 Br (2 at 3.53, 2 at 3.54 and 2 at 3.60 Å) [CsBr₆ octahedron, angles 78 to 113°]", "Ag": "6 Br (2 at 2.60, 2 at 2.62 and 2 at 3.14 Å) [AgBr₆ octahedron, uneven bonds, angles 83 to 102°]", "Bi": "6 Br (2 at 2.77, 2 at 2.89 and 2 at 2.95 Å) [BiBr₆ octahedron, angles 77 to 108°]", "Br1": "1 Ag at 2.60 Å, 1 Bi at 2.95 Å (Ag–Br–Bi 97°) and 1 Cs at 3.53 Å", "Br2": "1 Bi at 2.77 Å, 1 Ag at 3.14 Å (Bi–Br–Ag 91°) and 1 Cs at 3.60 Å", "Br3": "1 Ag at 2.62 Å, 1 Bi at 2.89 Å (Ag–Br–Bi 100°) and 1 Cs at 3.54 Å"}, "lowest_mixture_of_other_formulas": [{"formula": "CsAgBr3", "space_group": "Pm-3m", "share_of_atoms": 0.556, "formation_energy_eV_per_atom": -1.103, "structure_is_from": "the Materials Project"}, {"formula": "BiBr3", "space_group": "C2/m", "share_of_atoms": 0.444, "formation_energy_eV_per_atom": -0.814, "structure_is_from": "the Materials Project"}], "energy_above_that_mixture_meV_per_atom": 82}, "notes_on_the_results": {"notes": ["Through its 6 Br, Ag shares edges with 3 Bi. Through its 6 Br, Bi shares edges with 3 Ag. That count leaves out Cs.", "Spin–orbit coupling changes the gap by at most a third, and on average narrows the direct gaps by under a third of the least one, so the bands are taken not to be inverted by it."], "on_the_method": {"known_error": "On compounds with a large volume per atom in our tests, it missed measured formation enthalpies by 0.06 eV per atom and volumes by 1.7% on average. Its competing phases and elements may have used any of our builds. Put on one zero, their energies agreed within 0.13 meV per atom in nine of ten, but about one magnetic run in fifty ended in another state."}}, "run_times": {"relaxation_and_ground_state": ["The learned potential PET-MAD, first guess at the structure, which DFT may not use (9 atoms): 22 s on 4 vCPUs (Intel Xeon).", "r²SCAN+rVV10 single point, 6 runs (9 atoms): from 17 s (32 k-points, light settings) to 37 s (36 k-points, spin-polarised) on 4 vCPUs (Intel Xeon), summing to 2.7 min.", "r²SCAN+rVV10 single point, 6 runs (spin-polarised): from 16 s (18 atoms, 16 k-points, light settings) to 21 s (18 atoms, 24 k-points, light settings) on 16 vCPUs (Intel Xeon), summing to 1.9 min.", "r²SCAN+rVV10 relaxation, 4 runs (spin-polarised): from 24 s (9 atoms, 108 k-points, 2 steps) to 45 s (9 atoms, 60 k-points, 11 steps) on 16 vCPUs (Intel Xeon), summing to 2.4 min.", "r²SCAN+rVV10 single point with band energies, 3 runs (18 atoms, spin-polarised): from 12 s (24 k-points, bands at 10 k-points) to 66 s (72 k-points, bands at 70 k-points) on 16 vCPUs (AMD EPYC), summing to 2.4 min.", "r²SCAN+rVV10+SOC single point with band energies, 2 runs (18 atoms, 24 k-points): 95 s (with a search for the band edges over many further k-points) and 1.8 min (bands at 10 k-points) on 16 vCPUs (Intel Xeon).", "Together these used 2.9 vCPU-hours."]}}